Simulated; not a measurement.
{"formula": "Sc2Rh3Zn", "space_group": "P-3m1", "property": "orbital make-up of the electronic states", "method": {"name": "r²SCAN, with Löwdin's projections of the states", "program": "our DFT code", "known_error": "In our tests on 61 crystals, our DFT code and VASP agreed within 0.05 eV on a centre and 1 point on a share nine times in ten, but another choice of orbitals often changes a share by 10 to 60% of itself, and typically moves a centre by 0.1 eV, or by 0.3 for an early metal's d and 0.7 for a metal's p."}, "notes": ["Our DFT code projects the states on free atoms' orbitals, made orthogonal by Löwdin's method, and our own script averages over energy, so counts and shares are approximate.", "A shell's centre is the mean energy of the middle 80% of its filled states, over all its element's atoms, and its marks are the means around their 10% and 90% points. Its count includes its share of the bonds, so a formally empty shell has one too.", "In our tests against measurement (in arXiv:1505.05245 and arXiv:2007.11150), r²SCAN put the d states of Zn and Cd 1.6 to 3.2 eV too high.", "Energies are from the Fermi level, and states are counted down to −12 eV, or −17 for Sc 3d and Zn 3d. A shell may have gaps between its marks, so its centre is a mean and needn't be a level. Weight in a distant band can pull a mark far out, and the centre too.", "Densities of states are of both spins, and are converged to about 5%, except beside narrow peaks and in dips. Those at the Fermi level are averaged over about 0.1 eV, so beside a steep edge they take in its tail.", "The rest of the states lies in shells that aren't named, such as most elements' outer s, or in no orbital, as between the atoms. Most metals' empty p shells aren't projected on, so their neighbours' counts and shares take in part of that weight.", "The d shell of Sc is wide enough to take in part of the neighbours' states, so its weight in the filled states and at the Fermi level can be too high."], "structure": {"cell": {"a": 4.444, "c": 5.365}, "sites": [["Sc", "2d", "1/3", "2/3", 0.1856], ["Rh", "1a", 0, 0, 0], ["Rh", "2d", "1/3", "2/3", 0.6728], ["Zn", "1b", 0, 0, 0.5]], "relaxed_in": "r²SCAN", "starting_structure": "a calculated one from the Alexandria database"}, "values": {"filled_shells": {"Sc 3d": {"electrons_per_atom": 1.8, "centre_eV": -2.59, "lower_mark_eV": -4.4, "upper_mark_eV": -0.7}, "Rh 4d": {"electrons_per_atom": 8.5, "centre_eV": -2.45, "lower_mark_eV": -3.9, "upper_mark_eV": -1.2}, "Zn 3d": {"electrons_per_atom": 10.0, "centre_eV": -6.93, "lower_mark_eV": -7.0, "upper_mark_eV": -6.6}}, "states_at_the_fermi_level_per_eV_per_atom": 0.23, "mean_states_per_eV_per_atom_in_ranges_from_the_fermi_level": {"−1.5 to 0 eV": 0.73, "−0.3 to 0 eV": 0.32, "0 to 0.3 eV": 0.21, "0 to 1.5 eV": 0.4}, "shares_at_the_fermi_level_percent": {"Rh 4d": 31, "Sc 3d": 30, "the rest": 38}, "states_at_the_fermi_level_per_eV_per_atom_of_its_element": {"Sc 3d": 0.21, "Rh 4d": 0.15, "Zn 3d": 0.005}}, "ground_state": {"method": "r²SCAN", "program": "our DFT code", "energy_above_hull_meV_per_atom": 0, "magnetic_order": "none"}, "notes_on_the_results": {"notes": ["Within 1.5 eV of the Fermi level the density of states, per eV and atom and averaged over about 0.1 eV, is highest (1.69) at the lower end of that range. Within 1.5 eV of the Fermi level it is lowest (0.17) at +0.75 eV."]}, "run_times": {"this_property": ["Our DFT code, r²SCAN single point with density of states (6 atoms, 567 k-points, 3,468-point k-mesh for the density of states): 35 s on 4 vCPUs (AMD EPYC)."]}}